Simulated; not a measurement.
{"formula": "MgInGaSe4", "space_group": "I-4", "property": "Seebeck coefficient against doping and temperature", "of": {"carriers": "holes"}, "method": {"name": "Boltzmann equation at a constant relaxation time, on HSE06's bands with spin–orbit coupling, as our own script fitted them to its levels and r²SCAN's", "program": "The DFT code and BoltzTraP2 26.3.1", "known_error": "In our only tests with gaps over 1 eV in r²SCAN, on three oxides and TiCoSb, whose gaps reach 2.2 eV, it fell short of all 14 measured coefficients, typically by a third."}, "notes": ["BoltzTraP2 interpolated the bands from 205 k-points that symmetry leaves distinct, and misses further points near the edges by about 2 meV.", "Each mass is that of one parabolic band with as many holes and the same conductivity or Seebeck coefficient.", "The values without an axis are for grains of all orientations side by side.", "While one sign of carrier conducts, the coefficient depends on how the relaxation time changes with energy, and not on its length. The second set of values has scattering in proportion to the density of states, which in doped crystals missed measurements by more, nearly always falling short, and sometimes had the wrong sign.", "Doping only moves the Fermi level in the static crystal's bands, which is crude at 10²¹ per cm³. Phonon drag and polarons are left out, and whether the crystal can be so doped or so heated isn't calculated.", "The remaining notes are on the crystal's structure and ground state.", "The gap in r²SCAN+rVV10 is typically 20 to 30% too narrow, by our tests."], "caution": "Some of these results are doubtful; see the notes after them.", "structure": {"cell": {"a": 5.873, "c": 10.936}, "sites": [["Mg", "2a", 0, 0, 0], ["In", "2b", 0, 0, 0.5], ["Ga", "2c", 0, 0.5, 0.25], ["Se", "8g", 0.2461, 0.2509, 0.8594]], "relaxed_in": "r²SCAN+rVV10", "starting_structure": "a calculated one from the Alexandria database"}, "values": {"net_doping_per_cm3": [1e+18, 1e+19, 1e+20, 1e+21], "seebeck_coefficient_microvolt_per_K": {"300 K": [590, 393, 206, 72], "600 K": [694, 496, 301, 132], "900 K": [753, 555, 358, 175]}, "seebeck_coefficient_with_scattering_by_density_of_states_microvolt_per_K": {"300 K": [509, 315, 144, 21], "600 K": [615, 418, 225, 61], "900 K": [678, 480, 284, 108]}, "seebeck_coefficient_by_axis_microvolt_per_K": {"a": {"300 K": [589, 392, 205, 67], "600 K": [686, 488, 294, 121], "900 K": [743, 545, 348, 164]}, "c": {"300 K": [594, 397, 209, 82], "600 K": [706, 509, 315, 149], "900 K": [770, 572, 375, 192]}}, "conductivity_over_relaxation_time_1e18_per_ohm_m_s": {"300 K": [0.022, 0.22, 2.2, 19], "600 K": [0.019, 0.19, 1.9, 16], "900 K": [0.016, 0.16, 1.5, 13]}, "conductivity_over_relaxation_time_by_axis_1e18_per_ohm_m_s": {"a": {"300 K": [0.022, 0.22, 2.2, 18], "600 K": [0.018, 0.18, 1.8, 15], "900 K": [0.014, 0.14, 1.4, 12]}, "c": {"300 K": [0.022, 0.22, 2.2, 20], "600 K": [0.02, 0.2, 2.0, 19], "900 K": [0.018, 0.18, 1.8, 16]}}, "fermi_level_below_the_valence_band_top_eV": {"300 K": [-0.1, -0.04, 0.03, 0.16], "600 K": [-0.28, -0.16, -0.03, 0.13], "900 K": [-0.48, -0.3, -0.12, 0.08]}, "conductivity_mass_in_electron_masses": {"300 K": [1.3, 1.3, 1.3, 1.5], "600 K": [1.5, 1.5, 1.5, 1.8], "900 K": [1.8, 1.8, 1.8, 2.1]}, "seebeck_mass_in_electron_masses": {"300 K": [2.1, 2.1, 2.2, 2.5], "600 K": [2.4, 2.4, 2.4, 2.6], "900 K": [2.5, 2.5, 2.5, 2.6]}, "highest_power_factor_over_relaxation_time_1e10_W_per_m_K2_s": {"300 K": 11, "600 K": 28, "900 K": 41}, "doping_at_that_power_factor_per_cm3": {"300 K": 4e+20, "600 K": 8e+20, "900 K": 1e+21}, "seebeck_coefficient_at_that_power_factor_microvolt_per_K": {"300 K": 121, "600 K": 146, "900 K": 175}, "gap_of_these_bands_eV": 2.54}, "ground_state": {"method": "r²SCAN+rVV10", "program": "dft", "energy_above_hull_meV_per_atom": 7, "magnetic_order": "none"}, "notes_on_the_results": {"notes": ["The bands are r²SCAN's, corrected by a fit to HSE06's own levels at 52 k-points. Near the edges the fit misses a point that is left out of it by about 1 meV, on average.", "The bands have a gap of 2.54 eV, against a gap of 2.14 eV in r²SCAN with spin–orbit coupling.", "Within 0.3 eV of their top, the valence bands have maxima at Γ (one valley) and at Γ (one valley, 0.03 eV lower).", "The highest power factor is sought among the dopings of 10¹⁷ to 10²¹ per cm³ that give the coefficient the carriers' own sign, and leave the Fermi level within 0.5 eV of the gap. At 900 K it is still rising at one of those limits."]}, "run_times": {"this_property": ["r²SCAN single point, 2 runs (7 atoms): 10 s (4×4×4 k-mesh) and 13 s (200 k-points) on 4 vCPUs (AMD EPYC).", "r²SCAN single point with band energies, 2 runs (7 atoms, 4×4×4 k-mesh): 11 s (bands at 18 k-points) and 17 s (bands at 62 k-points) on 4 vCPUs (AMD EPYC).", "r²SCAN+SOC single point with band energies, 3 runs (7 atoms, 4×4×4 k-mesh): from 14 s (bands at 34 k-points) to 24 s (bands at 120 k-points) on 16 vCPUs (AMD EPYC), summing to 59 s.", "r²SCAN+SOC single point with band energies, 3 runs (7 atoms, 4×4×4 k-mesh): from 12 s (bands at 3 k-points) to 16 s (bands at 5 k-points) on 4 vCPUs (AMD EPYC), summing to 40 s.", "Gaussian-process model of a hybrid's correction to the bands, 3 runs: 1 to 2 s each on 4 vCPUs (AMD EPYC), summing to 5 s.", "HSE06+SOC single point with band energies, 2 runs (7 atoms, 16 k-points, light settings): 96 s (bands at 27 k-points) and 2.0 min (bands at 20 k-points) on 16 vCPUs (AMD EPYC).", "BoltzTraP2, band interpolation and Boltzmann transport (7 atoms, 12 bands, 205 irreducible k-points): 13 s on 4 vCPUs (AMD EPYC).", "BoltzTraP2, band interpolation and search for valleys (7 atoms, 12 bands, 205 irreducible k-points): 9 s on 4 vCPUs (AMD EPYC).", "Together these used 81 vCPU-minutes."]}}